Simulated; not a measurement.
{"subject": "Diffusion of one Pb adatom on monolayer MoTe₂", "series": ["Adatoms on monolayer MoTe₂, in which the adatom changes", "Pb adatoms on free-standing monolayers, in which the monolayer changes"], "substrate": "The cell has Mo₁₆Te₃₂ and one adatom, in 14.16 × 14.16 Å at 60°, and is 19.1 Å high. The sheet is free-standing, with no atom held, and its unstrained r²SCAN+rVV10 lattice constant is 3.540 Å. The clean slab was relaxed in each semilocal method, also from one random shake, which found nothing lower by over 0.02 eV.", "method": {"r²SCAN+rVV10": "Plane-wave PAW in the DFT code, with a cutoff of 450 eV (the middle of a smooth one), 2 × 2 k-points centred on Γ, Gaussian smearing of 0.01 eV extrapolated to zero, and a dipole correction. Spin is collinear, with a free moment. Each site and saddle is converged to 0.03 eV/Å on DFT's own forces, and each saddle's DFT curvature along its path is negative or nearly zero, unless a doubt says otherwise. Forces had an SCF tolerance of 1e-6 eV an atom, which is looser than the default. Each energy had the default, and the program's search for lower electronic states.", "rev-vdW-DF2": "Converged in the same way at its own lattice constant (-0.0%), with a cutoff of 420 eV. Its points began at r²SCAN+rVV10's, and it had no search of its own for other sites or paths.", "PBEsol": "Converged in the same way at its own lattice constant (-1.4%), with a cutoff of 420 eV. r²SCAN+rVV10's points didn't give its barriers, so it had a search of its own, from those paths.", "HSE06+D3(BJ)": "Single points on r²SCAN+rVV10's structures, at 420 eV, with the search for lower electronic states. D3 has its published weights, under which its coefficients can jump along a path, so the barriers are HSE06's without it. Only each route's highest saddle was repeated.", "search": "The learned potential PET-MAD-S v1.6.0, corrected to this case's 20 r²SCAN+rVV10 points, proposed the structures. From 8 unlike places it found 1 site and traced 1 path between sites. Exchange with the surface's atoms isn't covered. Every energy here is DFT's, but which sites a saddle joins, and the stability of each point in other directions, rest on that corrected potential.", "left_out": "The energies have no zero-point or thermal part, and no spin–orbit coupling. The cell is neutral, and the surface has no defects but those named."}, "known_errors": ["Against 87 measured barriers on flat faces, mostly of metals, r²SCAN+rVV10's median error is 26% (0.08 eV), more often too high than too low, which misses our mark of 20%. Between cases that share an adatom or a substrate and differ by over 0.1 eV, it has the right order in 169 of 186 pairs, with a mean error of 47% of the mean difference. The measurements have errors too, and those of different laboratories sometimes differ severalfold. Only 9 of them aren't on metals (Ge(001), Si(001), TiO2(110), graphene), and there the median error is 31% (0.09 eV), or 26% in PBEsol.", "Against 26 measured adsorption energies of metal atoms, nearly all on metals, r²SCAN+rVV10's median error is 26% (0.53 eV; always guessing the measured median gives 15%), and it binds too strongly in 21. That misses our mark of 10%.", "A harder search from other starts, begun on another potential, was made for 10 random cases of this sort. It changed 1 of 8 barriers by over 0.03 eV (+0.03 eV), and 1 more had a value in only one of the searches. Rearranged structures are only met by chance, and it met one over 0.1 eV below the usual search's lowest in none of those cases. In one its lowest site was 0.4 eV (15%) higher.", "In 5 random cases on sheets, a wider cell changed barriers by a mean of 0.01 eV (2% of their mean size) and at most 0.02 eV, and adsorption energies by a mean of 0.03 eV (1% of their mean size) and at most 0.08 eV. In 1 case the larger cell gave no barrier."], "meanings": "An adsorption energy is from the clean slab and the free atom, and is negative where the atom binds. A barrier for hopping is the highest saddle on the lowest route that was found from the adatom's lowest site to a copy of it, less that site's energy. A structure counts as rearranged, and not as a site, if an atom of the slab has left its place, or if the adatom lies over 2 Å below where it would touch the slab from above (by covalent radii).", "energies_eV": {"barrier for hopping, in the easiest direction": {"r²SCAN+rVV10": 0.124, "rev-vdW-DF2": 0.089, "HSE06": 0.093}, "adsorption energy": {"r²SCAN+rVV10": -1.13, "rev-vdW-DF2": -1.142, "PBEsol": -1.2, "HSE06+D3(BJ)": -1.402}}, "not_found": ["PBEsol has no barrier for hopping in the easiest direction, as it didn't converge on a saddle at the top of the path."], "agreement_between_methods": ["The barrier for hopping spans 0.035 eV among these 3 methods, or 34% of their mean size.", "The adsorption energy spans 0.272 eV among these 4 methods, or 22% of their mean size.", "They agree on the sign of each energy that more than one of them gives."], "rates_per_second": {"about": "At 25, 100, 250 and 400 °C, for crossing one copy of that saddle from the site that its barrier counts from, by transition-state theory with no tunnelling or recrossing. The prefactors haven't been checked against measurements, and an error of 0.1 eV in a barrier changes a rate 49-fold at 25 °C and 5.6-fold at 400 °C.", "hopping, in the easiest direction": {"prefactor": "6.2e12, 7.8e12, 1.1e13, 1.4e13 (assumed to be kT/h, so these rates may be tenfold off or more)", "note": "The barrier is under 3 kT from 100 °C in rev-vdW-DF2 and HSE06, and from 250 °C in r²SCAN+rVV10. The motion is then no longer by separate hops, and the rate is only a scale.", "r²SCAN+rVV10": "5.0e10, 1.6e11, 7.0e11, 1.7e12", "rev-vdW-DF2": "1.9e11, 4.9e11, 1.5e12, 3.0e12", "HSE06": "1.7e11, 4.3e11, 1.4e12, 2.8e12", "fastest_over_slowest": "3.9, 3, 2.2, 1.8"}}, "routes_in_r²SCAN+rVV10": {"barrier for hopping, in the easiest direction": "Routes of this height span the whole plane. On the corrected potential one of them has 1 move, of 3.5 Å, and advances by (1.8, 3.1) Å."}, "sites_and_saddles_in_r²SCAN+rVV10": {"lowest site": {"place": "the site above Te", "nearest_neighbours_A": "1 Te at 2.92", "height_over_the_clean_slab's_outermost_atom_A": 2.84, "most_displaced_atom_of_the_slab": "Te, by 0.08 Å", "adatom's_Bader_charge_e": 0.16, "adatom's_Hirshfeld_moment_muB": 1.39, "cell's_moment_muB": 2.0, "highest_filled_and_lowest_empty_level_at_the_sampled_k_points_from_the_vacuum_eV": {"r²SCAN+rVV10": [-4.37, -3.68], "HSE06+D3(BJ)": [-4.43, -3.48]}, "atoms_around_the_adatom_A": "Pb 0.00 0.00 0.00; Te 0.02 -0.01 -2.92; Te -1.75 3.06 -2.82; Te -3.52 -0.02 -2.82; Te 1.78 3.05 -2.82; Te -1.76 -3.08 -2.82; Te 3.56 -0.02 -2.83; Te 1.79 -3.08 -2.83"}, "saddle of the hop": {"energy_over_the_lowest_site_eV": 0.124, "place": "1.0 Å from a hexagon's centre", "nearest_neighbours_A": "1 Te at 3.06, 1 Te at 3.09", "height_over_the_clean_slab's_outermost_atom_A": 2.51, "most_displaced_atom_of_the_slab": "Mo, by 0.04 Å", "adatom's_Bader_charge_e": 0.34, "adatom's_Hirshfeld_moment_muB": 1.01, "cell's_moment_muB": 2.0, "highest_filled_and_lowest_empty_level_at_the_sampled_k_points_from_the_vacuum_eV": {"r²SCAN+rVV10": [-3.95, -3.57], "HSE06+D3(BJ)": [-4.02, -3.35]}, "adatom's_rough_share_of_the_motion_along_the_path": 0.92, "atoms_around_the_adatom_A": "Pb 0.00 0.00 0.00; Te 0.85 1.53 -2.51; Te -0.92 -1.54 -2.51; Te 2.62 -1.54 -2.49; Te -2.71 1.54 -2.50; Mo -0.95 0.52 -4.30"}}, "in_the_other_searches": {"PBEsol": {"lowest site": {"place": "1.0 Å from a hexagon's centre", "nearest_neighbours_A": "1 Te at 2.90", "size_of_the_adatom's_moment_muB": 1.15}}}, "clean_surface": {"band_edges_on_a_Γ_centred_3x3_mesh_from_the_vacuum_eV": {"r²SCAN+rVV10": [-5.07, -3.9], "HSE06+D3(BJ)": [-5.21, -3.7]}, "the_same_at_the_k_points_of_the_adatom's_runs,_which_can_miss_the_edges": {"r²SCAN+rVV10": [-5.17, -3.78], "HSE06+D3(BJ)": [-5.31, -3.57]}}, "free_atom": {"moment_muB": {"r²SCAN+rVV10": 2.0, "rev-vdW-DF2": 2.0, "PBEsol": 2.0, "HSE06+D3(BJ)": 2.0}, "has_fractional_occupations_in": ["rev-vdW-DF2", "PBEsol"]}, "run_times": ["r²SCAN+rVV10 scan of a sheet's lattice constant in the DFT code (3 atoms): 17 s on 8 vCPUs (AMD EPYC).", "r²SCAN+rVV10 relaxation of a clean slab (48 atoms): 219 s on 16 vCPUs (AMD EPYC).", "search for sites and paths on the learned potential PET-MAD-S v1.6.0 (49 atoms): 62 s on 8 vCPUs (AMD EPYC).", "r²SCAN+rVV10 single points that steer the search in the DFT code, 5 runs (49 atoms): 12 to 22 s each on one H100.", "search for sites and paths on the learned potential PET-MAD-S v1.6.0, corrected to the DFT points so far, 7 runs (49 atoms): 79 to 137 s each on 8 vCPUs (AMD EPYC, Intel Xeon).", "r²SCAN+rVV10 points that settle a minimum, and its search for lower states, in the DFT code, 2 runs (49 atoms): 43 to 62 s each on one H100.", "r²SCAN+rVV10 points that settle a saddle, and its search for lower states, in the DFT code (49 atoms): 68 s on one H100.", "r²SCAN+rVV10 single point of a clean slab, with the search for lower states, in the DFT code (48 atoms): 441 s on 16 vCPUs (Intel Xeon).", "r²SCAN+rVV10 states of a free atom in the DFT code (1 atoms): 122 s on 8 vCPUs (AMD EPYC).", "r²SCAN+rVV10 single point of a clean slab, for its band edges, in the DFT code (48 atoms): 10 s on 32 vCPUs (Intel Xeon).", "r²SCAN+rVV10 single points for the adatom's vibrations in the DFT code, 2 runs (49 atoms): 23 to 25 s each on one H100.", "rev-vdW-DF2 scan of a sheet's lattice constant in the DFT code (3 atoms): 22 s on 8 vCPUs (AMD EPYC).", "rev-vdW-DF2 relaxation of a clean slab, 2 runs (48 atoms): 20 to 241 s each on 16 vCPUs (Intel Xeon 6975P-C, Intel Xeon Platinum 8488C).", "rev-vdW-DF2 single point of a clean slab, with the search for lower states, in the DFT code (48 atoms): 79 s on 16 vCPUs (AMD EPYC).", "rev-vdW-DF2 states of a free atom in the DFT code (1 atoms): 44 s on 8 vCPUs (AMD EPYC).", "rev-vdW-DF2 points that settle a minimum, and its search for lower states, in the DFT code, 2 runs (49 atoms): 27 to 46 s each on one H100.", "rev-vdW-DF2 points that settle a saddle, and its search for lower states, in the DFT code (49 atoms): 60 s on one H100.", "PBEsol scan of a sheet's lattice constant in the DFT code (3 atoms): 17 s on 8 vCPUs (AMD EPYC).", "PBEsol relaxation of a clean slab, 2 runs (48 atoms): 15 to 191 s each on 16 vCPUs (AMD EPYC, Intel Xeon).", "PBEsol single point of a clean slab, with the search for lower states, in the DFT code (48 atoms): 82 s on 16 vCPUs (Intel Xeon).", "PBEsol states of a free atom in the DFT code (1 atoms): 67 s on 8 vCPUs (AMD EPYC).", "PBEsol points that settle a minimum, and its search for lower states, in the DFT code, 2 runs (49 atoms): 39 to 57 s each on one H100.", "PBEsol points that settle a saddle, and its search for lower states, in the DFT code, 4 runs (49 atoms): 35 to 149 s each on one H100.", "PBEsol single points that steer the search in the DFT code, 2 runs (49 atoms): 15 to 16 s each on one H100.", "HSE06+D3(BJ) single point of a clean slab, with the search for lower states, in the DFT code (48 atoms): 46 s on one H100.", "HSE06+D3(BJ) states of a free atom in the DFT code (1 atoms): 391 s on 8 vCPUs (Intel Xeon).", "HSE06+D3(BJ) single point of a clean slab, for its band edges, in the DFT code (48 atoms): 9 s on one H100.", "HSE06+D3(BJ) single points, with the search for lower states, in the DFT code (49 atoms): 144 s on one H100."]}